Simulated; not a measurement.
{"formula": "Gd", "space_group": "P6_3/mmc", "property": "relaxed structure and ground state", "method": {"name": "PBE", "program": "dft", "in_general": "The crystal is relaxed with density functional theory in a plane-wave PAW code, using PBE, a GGA functional, with spin. DFT starts from a learned potential's guess (PET-MAD or PET-OMat) where that lies near the starting structure, and from the starting structure too where the guess goes far. A few collinear magnetic orders are tried wherever a moment survives, and the relaxation keeps the starting symmetry unless such an order lowers it. All this is at 0 K, for perfectly ordered crystals, without zero-point energy, spin–orbit coupling, a Hubbard U or long-range dispersion forces."}, "values": {"volume_Å3_per_atom": 32.89, "density_g_per_cm3": 7.94, "formation_energy_eV_per_atom": 0.0, "band_gap_eV": 0.0, "magnetic_order": "antiferromagnetic", "net_spin_moment_μB_per_formula_unit": 0.0, "largest_atomic_spin_moment_μB": 7.26}, "structure": {"cell": {"a": 3.618, "c": 5.802}, "sites": [["Gd", "2c", "1/3", "2/3", 0.25]], "relaxed_in": "PBE", "starting_structure": "a measured one from the Crystallography Open Database", "before_relaxation": {"space_group": "P6_3/mmc", "cell": {"a": 3.636, "c": 5.783}, "sites": [["Gd", "2c", "1/3", "2/3", 0.25]]}}, "measured": ["Measured at an unlisted temperature: a = 3.636 Å and c = 5.783 Å (Spedding et al., Acta Crystallographica, 1956; COD 9010991). The relaxed volume is 0.7% smaller."], "notes_on_the_results": {"notes": ["Relaxed Gd: space group P6_3/mmc, 2 atoms in the primitive cell, 32.89 Å³ per atom, 7.94 g/cm³", "Neighbours: Gd has 12 Gd (6 at 3.57 and 6 at 3.62 Å) [anticuboctahedron].", "Formation energy: 0.000 eV per atom, from hcp Gd (space group P6_3/mmc, antiferromagnetic in PBE, unlike the real metal).", "Magnetism: antiferromagnetic, with no net moment. Spins are opposed in all of the Gd–Gd pairs at 3.57 Å and in none at 3.62 Å. The spins form alternating (001) layers, 2.9 Å apart. The moments within atomic spheres, whose radii are about 0.4 of each atom's shortest bond and so grow with it, are Gd ±7.26 μB.", "This is the lowest state found from eight collinear starts. On the structure relaxed from parallel spins, rougher runs with fewer k-points give the states these energies in meV per Gd, by the share of Gd–Gd pairs that are opposed: this order (all at 3.60 Å, none at 3.65 Å, all at 6.29 Å and none at 6.32 Å), −4.1; parallel, 0; half at 3.60 Å, none at 3.65 Å, half at 6.29 Å and none at 6.32 Å, +6.2; half at 3.60 Å, 2/3 at 3.65 Å, half at 6.29 Å and 1/3 at 6.32 Å, +6.4. With each relaxed and with the full k-points, this state lies 7.3 meV per Gd below parallel spins. The list leaves out further states, from +8.8 up.", "Band gap (PBE): none, so it is a metal. The density of states at the Fermi level, averaged over about 0.1 eV, is 1.55 per eV per atom."]}, "run_times": {"this_calculation": ["PBE single point, 9 runs (spin-polarised): from 4 s (2 atoms, 196 k-points) to 61 s (4 atoms, 576 k-points, light settings) on 4 vCPUs, summing to 4.0 min.", "PBE single point (8 atoms, 288 k-points, spin-polarised, light settings): 20 s on 16 vCPUs (Intel Xeon).", "PBE relaxation, 4 runs (2 atoms, spin-polarised): from 32 s (1,764 k-points, 4 steps) to 80 s (3,888 k-points, 4 steps) on 4 vCPUs, summing to 3.6 min.", "PBE single point with band energies (2 atoms, 3,888 k-points, bands at 259 k-points, spin-polarised): 36 s on 4 vCPUs (AMD EPYC).", "Together these used 38 vCPU-minutes."]}}